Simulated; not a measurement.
{"formula": "Bi2S3", "space_group": "Pnma", "property": "an error bar on a formation energy", "method": {"name": "BEEF-vdW's ensemble, starting from the crystal as relaxed in r²SCAN+rVV10", "program": "VASP 6.6.1", "settings": {"compare": "elements"}, "run_in": "BEEF-vdW", "as_run": ["Energies in BEEF-vdW, by VASP. Each spread is one standard deviation over its ensemble of functionals, with the structures and densities held.", "The crystal was relaxed again in BEEF-vdW, and its volume grew by 9.0%."], "by_quantity": ["formation energy: BEEF-vdW, with its ensemble's spread"], "in_general": "The crystal, its elements and competing phases are relaxed in BEEF-vdW, a trained functional with an ensemble of variants (Wellendorff et al., 2012). Of our 124 nonmagnetic compounds, 65% had a measured enthalpy within one spread. BEEF-vdW's formation enthalpies were 0.18 eV per atom too shallow for insulators, 0.12 for carbides, nitrides and borides, and about right for intermetallics. The spread misses errors that all variants share, as in NiO. VASP gives the energies, their parts, forces and stresses, and ASE makes the ensemble's members from the parts. Our own scripts step the structures to their minima, take differences between phases, and work out the members' spread and shares."}, "notes": ["Energies in BEEF-vdW, by VASP. Each spread is one standard deviation over its ensemble of functionals, with the structures and densities held.", "It wasn't set against any competing phase."], "caution": "Some of these results are doubtful; see the notes after them.", "values": {"formation_energy_in_BEEF-vdW_in_eV_per_atom": "-0.383 (relaxed again to a volume 9% larger than its ground state's)", "spread_of_the_formation_energy_over_BEEF-vdW's_ensemble_in_eV_per_atom": "0.09 (relaxed again to a volume 9% larger than its ground state's)"}, "structure": {"cell": {"a": 11.361, "b": 3.987, "c": 11.076}, "sites": [["Bi", "4c", 0.0132, 0.25, 0.1742], ["Bi", "4c", 0.3393, 0.25, 0.9672], ["S", "4c", 0.0491, 0.25, 0.6286], ["S", "4c", 0.2141, 0.25, 0.3067], ["S", "4c", 0.3784, 0.25, 0.5573]], "relaxed_in": "r²SCAN+rVV10", "starting_structure": "a measured one from the Crystallography Open Database"}, "notes_on_the_results": {"notes": ["The crystal was relaxed again in BEEF-vdW, and its volume grew by 9.0%.", "Formation energy: −0.383 eV per atom, with a spread of 0.090, from rhombohedral Bi (space group R-3m) and orthorhombic S₈ (space group Fddd).", "In BEEF-vdW the crystal relaxed again to a volume 9% larger than its ground state's. So a difference from a value for the ground state's structure may be partly the structure's."], "on_the_method": {"uncertainty_of_the_calculation": {"formation energy": "0.09 eV per atom"}}}, "run_times": {"this_calculation": ["VASP, BEEF-vdW single point (20 atoms, 12 k-points, light settings): 2.9 min on 32 vCPUs (AMD EPYC).", "The learned potential PET-OMat, finite-difference Hessian to precondition DFT's relaxation, 2 runs (20 atoms): 11 to 12 s each on 4 vCPUs (AMD EPYC).", "VASP, BEEF-vdW relaxation, 2 runs (20 atoms): 5.0 min (40 k-points, 3 steps) and 8.7 min (12 k-points, 5 steps) on 32 vCPUs.", "VASP, BEEF-vdW single point with its error ensemble, 2 runs: 2.8 min (32 atoms, 32 k-points) and 3.7 min (20 atoms, 40 k-points) on 32 vCPUs (AMD EPYC).", "VASP, BEEF-vdW single point with its error ensemble (2 atoms, 320 k-points): 79 s on 16 vCPUs (AMD EPYC).", "Together these used 13 vCPU-hours."]}}